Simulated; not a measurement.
{"formula": "Ca4SmO(BO3)3", "space_group": "Cm", "property": "second-order optical susceptibility", "method": {"name": "r²SCAN perturbation theory to third order, for the electrons at low frequency with the ions held", "program": "Our DFT code, with our own scripts for the figures over directions", "known_error": "In our tests on 17 crystals with gaps over 1.5 eV in r²SCAN, a main entry was typically 15% from the one measured with infrared light and at worst 3 times it, in NaNO₂, and small entries were far rougher."}, "notes": ["The response has local fields but no excitons, and keeps r²SCAN's own gap, which is about 5.1 eV on its k-mesh, though a mesh can miss the band edges.", "d is half of χ⁽²⁾, in Voigt's notation with x along a, y along b and z normal to both. Symmetry, and Kleinman's at low frequency, gives the entries that aren't listed, and all change sign in the inverted crystal.", "A powder's d is Kurtz and Perry's root mean square over orientations, which ignores phase matching. The largest d is a size, without its sign.", "The tests that give the known error had no compound of Sm.", "The remaining notes are on the crystal's structure and ground state.", "Sm is calculated as trivalent, with its 4f electrons held in the core, so their moment and levels are left out. Its PAW file is pslibrary's, regenerated with an added f projector that was set by agreement with VASP.", "Sm's empty 4f level may really lie below the conduction band, and narrow the gap.", "The gap in r²SCAN is usually too narrow, unless a real 4f level lies inside it."], "structure": {"cell": {"a": 8.093, "b": 15.981, "c": 3.574, "beta": 101.35}, "sites": [["Ca", "4b", 0, 0.1129, 0], ["Ca", "4b", 0.1242, 0.3176, 0.331], ["Sm", "2a", 0.3578, 0, 0.6705], ["B", "2a", 0.7355, 0, 0.3736], ["B", "4b", 0.3106, 0.1944, 0.7558], ["O", "2a", 0.1822, 0, 0.0901], ["O", "2a", 0.5618, 0, 0.2762], ["O", "4b", 0.1543, 0.1708, 0.5578], ["O", "4b", 0.3215, 0.4252, 0.4222], ["O", "4b", 0.3273, 0.269, 0.9502], ["O", "4b", 0.4496, 0.1437, 0.7547]], "relaxed_in": "r²SCAN", "starting_structure": "a measured one from the Crystallography Open Database"}, "values": {"powder_d_pm_per_V": 1.53, "largest_d_with_pump_and_harmonic_polarised_alike_pm_per_V": 2.27, "light_polarised_for_that_d": "at θ = 77° from z and φ = 61° from x", "d_pm_per_V": {"d12": 1.82, "d32": 1.23, "d13": -1.11, "d33": -0.8, "d31": -0.45, "d11": -0.43}, "refractive_indices_for_light_polarised": {"at θ = 27° from z and φ = 180° from x": 1.724, "along b": 1.75, "at θ = 63° from z and φ = 0° from x": 1.758}, "miller_ratio_pm_per_V": 0.18}, "ground_state": {"method": "r²SCAN", "program": "our DFT code", "energy_above_hull_meV_per_atom": 0, "magnetic_order_without_4f_moments": "none"}, "notes_on_the_results": {"notes": ["Miller's ratio is the powder's d over the cube of the mean linear susceptibility. The run bounds its own numerical error at 0.06 pm/V in an entry of d."]}, "run_times": {"this_property": ["Our DFT code, r²SCAN DFPT Raman tensors and χ⁽²⁾ with their ground state (18 atoms, 20 k-points, 24-point k-mesh for the field's response in a reduced basis): 7.2 min on 16 vCPUs (Intel Xeon)."]}}